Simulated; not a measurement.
{"formula": "V5O12", "space_group": "C2", "property": "relaxed structure and formation energy", "method": {"name": "r²SCAN+U (U = 1 eV on V)", "program": "dft", "known_error": "On oxides and halides with a U in our tests, it missed measured formation enthalpies by 0.03 eV per atom and volumes by 1% on average. Its competing phases and elements may have used any of our builds. Put on one zero, their energies agreed within 0.13 meV per atom in nine of ten, but about one magnetic run in fifty ended in another state."}, "notes": ["A learned potential took the relaxation's first steps, and DFT finished it. No distortion of lower symmetry was looked for, except any that an order of spins or orbitals brings, so the crystal may be unstable against one.", "The hull is built from a list of measured and predicted phases of these elements, in the same method. Most of those were relaxed by a learned potential and then loosely by DFT, which in a few left the potential's cell as it was.", "The energies of the metals with a U, and of O₂, F₂ and Cl₂, each have a shift that is fitted to measured formation enthalpies.", "A label such as V1 counts that element's sites, in the structure's order.", "The formation energy is relative to V's fitted energy and O₂'s fitted energy.", "In our tests on six oxides and oxyhalides of Ti or V with one d electron, the gap in r²SCAN with a U was 0.1 to 0.7 eV too narrow in three, but about 0.8 too wide in the three whose measured gaps are only 0.1 to 0.2 eV.", "r²SCAN+U can choose the wrong magnetic order, or give one to a crystal that really has none.", "A U can give moments to a compound with one d electron that really has none, as it does the metal SrVO₃, and VO₂, whose ions really pair."], "caution": "Some of these results are doubtful; see the notes after them.", "values": {"formation_energy_eV_per_atom": -2.218, "energy_above_hull_meV_per_atom": 109, "band_gap_eV": 0.76, "gap_is_direct": false, "least_direct_gap_eV": 0.79, "density_g_per_cm3": 3.79, "volume_Å3_per_atom": 11.5, "magnetic_order": "ferromagnetic", "kind_of_order_is_decided_in_this_method": false, "net_moment_μB_per_formula_unit": 1.0, "dimensions_of_bonding": 3, "is_polar": true, "nearest_neighbours_Å": {"V–O": 1.63}, "neighbours": {"V1": "6 O (2 at 1.81, 2 at 1.98 and 2 at 1.99 Å) [VO₆ octahedron, angles 77 to 107°]", "V2 and V3": "6 O at 1.72 to 2.07 Å [VO₆ octahedron, uneven bonds, angles 76 to 105°]", "V4": "6 O at 1.63 to 2.35 Å [VO₆ octahedron, uneven bonds, angles 70 to 106°]", "O1 and O4": "3 V at 1.77 to 2.11 Å", "O2 and O5": "2 V at 1.72 to 1.90 Å (96 to 97° apart)", "O3": "2 V at 1.63 and 2.07 Å (178° apart)", "O6": "3 V (1 at 1.81, 1 at 1.87 and 1 at 2.35 Å, the nearest two 101° apart)"}, "shortest_distances_of_other_pairs_Å": {"V–V": 2.69}, "lowest_mixture_of_other_formulas": [{"formula": "V2O5", "space_group": "P4/n", "share_of_atoms": 0.721, "formation_energy_eV_per_atom": -2.296, "structure_is_from": "our own calculations"}, {"formula": "V6O13", "space_group": "Cm", "share_of_atoms": 0.279, "formation_energy_eV_per_atom": -2.406, "structure_is_from": "the Materials Project"}], "energy_above_that_mixture_meV_per_atom": 109}, "structure": {"cell": {"a": 5.37, "b": 8.171, "c": 8.945, "beta": 95.15}, "sites": [["V", "2a", 0, 0, 0], ["V", "2a", 0, 0.3849, 0], ["V", "2b", 0, 0.8193, 0.5], ["V", "4c", 0.2083, 0.1686, 0.2809], ["O", "4c", 0.048, 0.1911, 0.8678], ["O", "4c", 0.0487, 0.6859, 0.3569], ["O", "4c", 0.1141, 0.0131, 0.3745], ["O", "4c", 0.166, 0.5182, 0.888], ["O", "4c", 0.1779, 0.331, 0.4018], ["O", "4c", 0.1841, 0.862, 0.8965]], "relaxed_in": "r²SCAN+U (U = 1 eV on V)", "before_relaxation": {"source": "a calculated one from the Alexandria database", "space_group": "C2", "cell": {"a": 5.513, "b": 8.279, "c": 9.012, "beta": 94.44}, "sites": [["V", "2a", 0, 0, 0], ["V", "2a", 0, 0.3793, 0], ["V", "2b", 0, 0.8323, 0.5], ["V", "4c", 0.2204, 0.1742, 0.2796], ["O", "4c", 0.0457, 0.1902, 0.8669], ["O", "4c", 0.0489, 0.6926, 0.3548], ["O", "4c", 0.1208, 0.0172, 0.3768], ["O", "4c", 0.1683, 0.5154, 0.8888], ["O", "4c", 0.1812, 0.3365, 0.4023], ["O", "4c", 0.188, 0.858, 0.8943]]}}, "notes_on_the_results": {"notes": ["Through their 6 O, V1 and V2 each share edges with 5 V, and corners with 2 V (V–O–V 161 to 167°). Through its 6 O, V3 shares edges with 2 V, and corners with 2 V (V–O–V 178°). Through its 6 O, V4 shares edges with 3 V, and corners with 3 V (V–O–V 161 to 178°).", "Another structure of this formula, one from the Materials Project in space group P2_1/c, lies 81 meV per atom below the crystal. That structure has a formation energy of −2.299 eV per atom and 14.7 Å³ per atom, and is listed with 68 atoms in its primitive cell. On its own mesh of k-points, that structure's gap is 0.7 eV in r²SCAN+U (a full calculation may find another magnetic order, and a gap that differs by about 1 eV).", "The V₂O₅ in the mixture lies 11 meV per atom below a measured form, which is in space group Pmmn (COD 2020756).", "The magnetic order is undecided, since the lowest states are too close to rank with confidence.", "Occupations of the d shells' natural orbitals, out of 1 for each spin, with U = 1 eV on V: V1, majority 0.89, 0.35, 0.33, 0.26, 0.21 and minority 0.31, 0.30, 0.22, 0.18, 0.12; V2, majority 0.39, 0.36, 0.35, 0.32, 0.29 and minority 0.36, 0.35, 0.27, 0.23, 0.21; V3, 0.38 × 2, 0.31, 0.26, 0.25 in both spins; V4, 0.37, 0.36, 0.32, 0.30, 0.24 in both spins.", "The electrons with a U may settle in several states, and this is the lowest that a search found in this cell.", "The band gap is indirect, from a point near k = (0.58, 0.03, −0.22) to the zone-boundary point k = (0.5, 0.5, −0.5). Both edges of the gap belong to the majority spin. The least direct gap within one spin lies at the zone-boundary point k = (0.5, 0.5, −0.5). Here k is in the reciprocal axes of the conventional cell."]}, "run_times": {"relaxation_and_ground_state": ["The learned potential PET-OMat, first guess at the structure, which DFT may not use (17 atoms): 11 s on 4 vCPUs (AMD EPYC).", "r²SCAN+U single point, 5 runs (17 atoms): from 13 s (32 k-points, spin-polarised, light settings) to 21 s (48 k-points, spin-polarised) on 4 vCPUs (AMD EPYC), summing to 81 s.", "r²SCAN+U single point, 15 runs: from 11 s (17 atoms, 108 k-points, spin-polarised, light settings) to 63 s (34 atoms, 120 k-points, spin-polarised) on 16 vCPUs (AMD EPYC), summing to 6.8 min.", "r²SCAN+U search for the lowest filling of the orbitals, 2 runs (17 atoms, 18 k-points, spin-polarised, light settings): 15 to 74 s each on 4 vCPUs (AMD EPYC).", "r²SCAN+U relaxation, 3 runs (17 atoms): from 13 s (180 k-points, 3 steps) to 31 s (108 k-points, spin-polarised, 8 steps) on 16 vCPUs (AMD EPYC), summing to 63 s.", "r²SCAN+U single point with band energies, 3 runs (17 atoms, 240 k-points, spin-polarised): from 26 s (bands at 17 k-points) to 56 s (bands at 206 k-points) on 16 vCPUs (AMD EPYC), summing to 1.9 min.", "Together these used 2.8 vCPU-hours."]}}